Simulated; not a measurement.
{"formula": "PdSiSe3", "space_group": "C2/m", "property": "surface energy and band edges", "of": {"face": "(1 0 0)", "termination": "Se, with Se at 0.71 Å and Pd at 0.97 Å beneath it as cut"}, "method": {"name": "r²SCAN+rVV10 on a slab, with HSE06 for the band edges that are marked so", "program": "dft", "known_error": "In our tests on ten faces, ionisation energies were on average 0.4 eV off in HSE06 and 0.8 in r²SCAN, and up to 1.1 and 1.7 too low (MgO), and seven faces' affinities 0.3 and 0.4 eV off on average, and up to 0.9 and 1.2; the surface energy is untested."}, "notes": ["Layers, chains or molecules can stay where the learned potential left them, with forces under the limit, so the outer atoms' moves are unsure.", "The cut breaks no bond between nearest neighbours.", "The slab is bare and stoichiometric. A learned potential (PET-OMat) chose its cut and starting positions, from which r²SCAN+rVV10 relaxed it, with its middle held. A reconstruction may have been missed.", "The remaining notes are on the crystal's structure and ground state.", "The gap in r²SCAN+rVV10 is typically 20 to 30% too narrow, by our tests."], "values": {"surface_energy_J_per_m2": 0.17, "ionisation_energy_eV": 5.75, "electron_affinity_eV": 4.62, "ionisation_energy_hse06_eV": 6.15, "electron_affinity_hse06_eV": 4.3, "gap_at_face_eV": 1.13, "tensile_surface_stress_averaged_over_directions_N_per_m": 0.0, "outer_atoms_move_out_from_slab_middle_A": {"Se": 0.0}}, "structure": {"cell": {"a": 14.609, "b": 3.579, "c": 9.484, "beta": 105.62}, "sites": [["Pd", "4i", 0.1099, 0, 0.4716], ["Si", "4i", 0.4145, 0, 0.1965], ["Se", "4i", 0.1286, 0, 0.9604], ["Se", "4i", 0.3211, 0, 0.3549], ["Se", "4i", 0.4241, 0, 0.7116]], "relaxed_in": "r²SCAN+rVV10", "starting_structure": "a calculated one, made by putting other elements into a structure from the Materials Project or the Crystallography Open Database and relaxing it with the learned potential PET-OMat", "slab": {"atoms": 30, "thickness_A": 21.1, "surface_cell": {"a": 3.58, "b": 9.48, "gamma": 90.0}}}, "ground_state": {"method": "r²SCAN+rVV10", "program": "dft", "energy_above_hull_meV_per_atom": 0, "magnetic_order": "none"}, "run_times": {"this_property": ["The learned potential PET-OMat, first guess at the structure, which DFT may not use (10 atoms): 14 s on 4 vCPUs (AMD EPYC).", "The learned potential PET-OMat, screening and relaxations of candidate slabs, 3 runs (at most 128 atoms): from 34 s (1 face) to 5.3 min (15 faces) on 16 vCPUs (AMD EPYC), summing to 6.5 min.", "r²SCAN+rVV10 relaxation in a fixed cell, 3 runs (20 atoms, cell with vacuum): from 26 s (10 k-points, 5 steps) to 1.8 min (15 k-points, 7 steps) on 4 vCPUs (Intel Xeon), summing to 3.0 min.", "r²SCAN+rVV10 relaxation in a fixed cell, 3 runs (30 atoms, cell with vacuum): from 17 s (10 k-points, 2 steps) to 43 s (15 k-points, 6 steps) on 16 vCPUs (Intel Xeon), summing to 97 s.", "r²SCAN+rVV10 single point, 9 runs: from 6 s (10 atoms, 54 k-points) to 46 s (20 atoms, 12 k-points, cell with vacuum) on 4 vCPUs, summing to 3.4 min.", "r²SCAN+rVV10 single point, 3 runs (30 atoms, cell with vacuum): from 21 s (12 k-points) to 27 s (18 k-points) on 16 vCPUs (Intel Xeon), summing to 72 s.", "r²SCAN+rVV10 single point with band energies, 3 runs (30 atoms, cell with vacuum): from 50 s (18 k-points, bands at 23 k-points) to 76 s (18 k-points, bands at 38 k-points) on 16 vCPUs (Intel Xeon), summing to 3.0 min.", "r²SCAN+rVV10 single point with band energies, 2 runs (10 atoms, bands at 1 k-point): 10 s (36 k-points) and 13 s (60 k-points) on 4 vCPUs (Intel Xeon).", "HSE06 single point with band energies (10 atoms, 60 k-points, bands at 5 k-points): 33 s on 16 vCPUs (AMD EPYC).", "HSE06 single point, 3 runs (20 atoms, 8 k-points, cell with vacuum): 56 to 62 s each on 16 vCPUs (Intel Xeon), summing to 3.0 min.", "Together these used 4.7 vCPU-hours.", "These runs were for 3 cuts of its faces together."]}}